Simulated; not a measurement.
{"fragment": "BH2", "formula": "BH2", "covered_by": "F*, 8 in the cell, or 7.1 a nm²", "face": "Mo(110)", "about": "Part of a network of reactions for the thermal atomic layer deposition of Mo on itself. The slab was cut from the crystal at rev-vdW-DF2's lattice (a = 3.149 Å), and is 6.7 Å thick, with its lowest 50% of atoms held. In rev-vdW-DF2's tests of this slab with Cl, CO and an adatom, a finer k-mesh than the energies' moved an energy of adsorption by up to 0.03 eV (1.5%), a wider cell (where the site was the same) by 0.02 eV (0.8%), and more held layers by 0.02 eV (0.9%), where the percentages are of those energies' mean size. ", "method": "Plane-wave PAW DFT in our DFT code. rev-vdW-DF2 made the structures and vibrations, from starts that learned potentials proposed, and r²SCAN+rVV10, optB88-vdW and RPBE are single points on those structures. optB88-vdW is close kin to rev-vdW-DF2, so their agreement shows little. RPBE has no dispersion, so it binds large fragments too weakly, to the slab and to each other. A star marks what is adsorbed. Energies are electronic, with no zero-point energy unless they say so. PET-MAD ran with D3 dispersion. The slab is Mo64, with its lowest 32 atoms held, in a cell of 1.12 nm² by 22.5 Å, with a dipole correction. Its k-mesh is 2×2 shifted for structures and 3×3 for energies, which are extrapolated from a Gaussian smearing of 0.2 eV. Each energy had a search for lower electronic states. rev-vdW-DF2's also tested for a magnet, and the other methods have spin only where it found one. In a bond or a structure the slab's atoms are marked (s) and the layer's (l), and z is from the slab's highest atom under the layer alone. Atoms count as bonded within 1.22 times the sum of their covalent radii plus 0.1 Å, and hollows of different stacking aren't told apart. Wavenumbers are with the slab held still, so by the reduced mass the stretch of a bond to one of its atoms is too low, by up to about half where that atom is much the lighter. The layer is held still too, so the stretch of a heavy atom's bond to one of its light atoms can be several times too low. The layer's copies are spectators, and whatever the equation names is added to them. Every structure has that same count, which stay whole on the slab but are arranged anew, and its energy is taken against the layer alone, as its own search arranged it, which needn't be the lowest way. What is added can squeeze the spectators into the rest of a small cell, which can cost more than on a wide face at this coverage. Only a metal atom that is added, bare or in a complex, may bond to spectators, and not if one of its ligands is their like. Any other bond to one counts as another species, and so as another step. Whether such a layer would form, or last at a process's temperature, isn't tested here.", "the_layer_alone_in_rev-vdW-DF2": {"copies_by_their_bonds": {"F to 2 Mo": 8}}, "known_errors": ["Against 9 binding energies of H, O and small molecules on Ru, Rh and Ir, derived from measurements, the mean absolute error was 0.33 eV (29% of the mean size) in rev-vdW-DF2, 0.49 (43%) in r²SCAN+rVV10, 0.33 (29%) in optB88-vdW and 0.29 (25%) in RPBE. In rev-vdW-DF2, all of them were too strong. RPBE's error is mostly that of NH₃ and two alkanes, which it binds too weakly or not at all. In rev-vdW-DF2, 7 differences between them of over 0.2 eV (0.61 on average) were 25% off, and 100% had the right sign. So rev-vdW-DF2 missed our pass mark (0.2 eV and 25%, with differences under 50% off and 85% right in sign). Trends between faces are barely tested. No measured case had a halogen, a precursor or a large ligand, or was on Mo or a compound.", "That check is of clean faces. Among spectators only two values were checked, water's binding among O on Ru and CO's barrier to burning among O on Rh (with 0.44 of a layer, against the measured 0.5), and the mean absolute error was 0.18 eV (20% of the mean size) in rev-vdW-DF2, 0.33 (37%) in r²SCAN+rVV10, 0.18 (21%) in optB88-vdW and 0.27 (30%) in RPBE. These are too few for a pass.", "A lower arrangement may exist. A fragment that is no step's reactant has seldom had such a start.", "Of 161 random states and tops on covered faces, a search twice as long from another seed found one lower by over 0.1 eV for 29 (18%), by 1.12 eV at most, and only a higher one for 25. It found one for 1 of the 2 that had none.", "In 14 random cases with no spin in the narrower cells, VASP's r²SCAN+rVV10 gave the saddles' heights over their two ends within 0.008 eV of this program's on average (1.0% of their mean size), and 0.04 eV at worst."], "search": "The learned potential PET-MAD relaxed 72 starts, and then 48 changes to the lowest. Some were set aside, as it bonded to a spectator (22 starts). Another learned potential relaxed the lowest again. DFT relaxed 4 of the proposed structures.", "reaction": "BH3(g) → BH2* + 0.5 H2(g)", "its_energy_eV": {"covered": {"rev-vdW-DF2": -1.99, "r²SCAN+rVV10": -2.56, "optB88-vdW": -1.77, "RPBE": -1.23, "range": "1.33 eV, 70% of their mean size (0.79 eV without RPBE)", "signs": "agree"}, "clean": {"rev-vdW-DF2": -2.46, "r²SCAN+rVV10": -2.66, "optB88-vdW": -2.31, "RPBE": -2.05}}, "rise_from_the_clean_face_eV": {"rev-vdW-DF2": 0.47, "r²SCAN+rVV10": 0.09, "optB88-vdW": 0.54, "RPBE": 0.83, "range": "0.74 eV, 153% of their mean size (0.45 eV without RPBE)", "signs": "agree"}, "in_rev-vdW-DF2": {"bonded": "B to 4 Mo; H to 1 Mo (×2)", "bonded_on_the_clean_face": "B to 4 Mo; H to 1 Mo (×2)", "bonds_to_the_slab_Å": {"B1–Mo(s)": [2.15, 2.16, 2.57, 2.67], "H2–Mo(s)": [2.15], "H3–Mo(s)": [2.08]}, "own_bonds_Å": {"B1–H2": 1.24, "B1–H3": 1.25}, "bader_charge_e": -0.66, "bader_charges_e": {"B1": 0.37, "H2": -0.51, "H3": -0.51}, "work_function_eV": {"the_layer_alone": 5.54, "with_it": 5.09}, "wavenumbers_cm-1": "232 360 435 473 505 619 1038 2159 2278", "to_the_nearest_spectators_Å": ["B1–F(l) 3.36", "B1–F(l) 3.38", "B1–F(l) 3.73"], "structure_Å": "B1 0.00 0.00 1.42; H2 0.64 0.87 2.04; H3 -0.62 -0.92 2.00; Mo(s) -0.85 -1.37 -0.02; Mo(s) -1.73 1.27 0.00; Mo(s) 1.84 -1.27 -0.05; Mo(s) 1.01 1.20 -0.05; F(l) -1.40 3.05 1.52; F(l) -3.36 0.37 1.45; F(l) 2.96 -2.27 1.47"}, "run_times": ["a search for a fragment's layers with the learned potential PET-MAD (90 atoms): 5,253 s on 16 vCPUs (AMD EPYC).", "anneals by molecular dynamics, and relaxations with a learned potential, and not DFT (72 atoms): 98 s on one shared H100.", "relaxations with a learned potential, and not DFT, 2 runs (72 to 75 atoms): 1 s each on one shared H100.", "rev-vdW-DF2 relaxation of a slab in our DFT code, 9 runs (72 to 75 atoms): 40 to 872 s each on 16 vCPUs (AMD EPYC, Intel Xeon).", "rev-vdW-DF2 single point on a slab in our DFT code, with a search for lower electronic states, 3 runs (72 to 75 atoms): 21 to 308 s each on 16 vCPUs (AMD EPYC).", "a search for a fragment's poses with the learned potential PET-MAD (67 atoms): 129 s on 16 vCPUs (AMD EPYC).", "a search for a fragment's poses among spectators with the learned potential PET-MAD (75 atoms): 726 s on 16 vCPUs (Intel Xeon).", "r²SCAN+rVV10 single point on a slab in our DFT code, with a search for lower electronic states, 2 runs (72 to 75 atoms): 111 to 140 s each on 16 vCPUs (AMD EPYC).", "optB88-vdW single point on a slab in our DFT code, with a search for lower electronic states, 2 runs (72 to 75 atoms): 48 to 120 s each on 16 vCPUs (AMD EPYC, Intel Xeon).", "RPBE single point on a slab in our DFT code, with a search for lower electronic states, 2 runs (72 to 75 atoms): 32 to 75 s each on 16 vCPUs (AMD EPYC, Intel Xeon).", "rev-vdW-DF2 force constants of an adsorbate by finite differences in our DFT code (75 atoms): 465 s on 16 vCPUs (Intel Xeon)."]}